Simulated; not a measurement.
{"formula": "AgCuZnSnTe4", "space_group": "I-4", "property": "point defect", "of": {"defect": "Sr on Ag's site"}, "method": {"name": "HSE06 supercell at one k-point, with the atoms held where r²SCAN+rVV10 left them after a search in PBEsol, and corrected for its size", "program": "VASP 6.6.1, with our DFT code for the band gap and the permittivities, and pydefect 0.10.1 for the correction", "known_error": "Twenty donors' levels were 0.13 eV from measured ones on average, but the eight deeper than 0.1 eV were 0.3 off and the worst 1.2; those tests had no host whose gap r²SCAN closes."}, "notes": ["Charges from +1 to −1 were calculated, in a supercell of 48 atoms whose images lie 11.6 Å apart. There, at one mean-value k-point, away from Γ, VASP relaxed nine defect structures with PBEsol, and then, with r²SCAN+rVV10, the best at each charge that the defect held. A relaxation stops, often at its first step in the second functional, once it is predicted to gain under 4 meV more in the first or 8 meV in the second, and that gain is counted. One that runs out of steps may have up to 50 meV left. The size correction (after Kumagai and Oba) uses a static permittivity of 10.8 to 11.4 by axis, from our DFT code's perturbation theory with r²SCAN. That functional gives this crystal next to no gap, so the permittivity is a rough one, from a coarse k-mesh that avoids the points of high symmetry, and with the response to a field in HSE06.", "A shallow level's depth isn't the hybrid's own, since the model takes its mass and permittivity from the study in r²SCAN.", "The remaining notes are on the crystal's structure and ground state.", "r²SCAN+rVV10 puts Cu's and Ag's filled d levels too high, so such a compound's gap is typically 0.6 to 1.1 eV too narrow, and can close."], "caution": "Some of these results are doubtful; see the notes after them.", "values": {"host_band_gap_eV": 0.44, "stable_charges": [1, 0], "transition_levels": [{"charges": "+1/0", "above_valence_band_eV": 0.44, "below_conduction_band_eV": 0.0, "kind": "shallow donor"}]}, "structure": {"cell": {"a": 6.198, "c": 12.423}, "sites": [["Ag", "2a", 0, 0, 0], ["Cu", "2b", 0, 0, 0.5], ["Zn", "2c", 0, 0.5, 0.25], ["Sn", "2d", 0, 0.5, 0.75], ["Te", "8g", 0.2263, 0.2468, 0.3807]], "relaxed_in": "r²SCAN+rVV10", "starting_structure": "a calculated one from the Open Quantum Materials Database"}, "ground_state": {"method": "r²SCAN+rVV10", "program": "our DFT code", "energy_above_hull_meV_per_atom": 26, "magnetic_order": "none"}, "notes_on_the_results": {"notes": ["VASP then ran HSE06 on two of the defect's structures and on the perfect cell, with the atoms held. Those are the states that were stable in r²SCAN or might become so, and the hybrid hasn't tested any other charge. The valence-band top is the perfect cell's highest level, moved by r²SCAN's step from its k-point to the true top, and the gap of 0.4 eV is HSE06's by our DFT code. Spin–orbit coupling is left out, and may narrow that gap by up to a few tenths of an eV.", "As the Fermi level rises through the gap, the defect's charge goes from +1 to 0. (+1/0) is shallow: no deeper state of its electron was found, and a hydrogen-like model with a calculated band mass of 0.088 free-electron masses binds it by under 0.01 eV. No negative state was found to be stable in the gap.", "Counting from the valence-band top, the study from r²SCAN+rVV10's energies, in the same gap, has (+1/0) shallow, under 0.01 eV from the conduction-band bottom by a hydrogen-like model.", "At a charge of +1, it has 4 Te at 3.09 Å, where Ag had 4 Te at 2.75 Å.", "In HSE06 some of the charge is in a band at a charge of 0, so that state is left out.", "At a charge of −1 the extra electrons spread widely from each of the search's usual starting structures that settled in PBEsol, whose conduction band lies too low. So three distorted starting structures were relaxed again at a k-point where that band lies 0.23 eV higher. The lowest structure that kept those electrons localised gave no such state back at the usual k-point, with its atoms held. A DX centre isn't ruled out.", "These further numbers aren't settled. A state at a charge of 0 isn't counted, since some of the charge is in a band. If it is counted, then by HSE06's own states, at +1 and 0, (+1/0) lies 0.41 eV inside the conduction band. The energy of so spread an electron depends on the cell. At its one k-point, the perfect crystal's lowest empty level lies 0.63 eV above the conduction-band bottom, and the electron gains up to 0.09 eV by exchange with itself.", "With so narrow a gap in r²SCAN the bands are far from parabolic, so the band mass is rough, and so is a shallow level's depth. Only the nearest neighbours are listed, so longer bonds may be left out.", "In r²SCAN+rVV10 the crystal's bands meet or nearly do, so its step to the valence-band top is rough."]}, "run_times": {"this_property": ["Our DFT code, r²SCAN single point, 2 runs (8 atoms): 9 s (36 k-points) and 49 s (432 k-points) on 4 vCPUs (Intel Xeon).", "Our DFT code, r²SCAN single point with band energies, 3 runs (8 atoms): from 30 s (75 k-points, bands at 4 k-points) to 54 s (200 k-points, bands at 143 k-points) on 4 vCPUs, summing to 1.9 min.", "Our DFT code, r²SCAN single point with band energies (8 atoms, 200 k-points, bands at 476 k-points): 4 s on one H100 GPU.", "Our DFT code, HSE06 single point with band energies, 2 runs (8 atoms, 75 k-points): 65 s (bands at 3 k-points) and 1.9 min (bands at 2 k-points) on 16 vCPUs (AMD EPYC).", "Our DFT code, HSE06 single point (8 atoms, 75 k-points): 60 s on 16 vCPUs (Intel Xeon 6975P-C).", "Our DFT code, r²SCAN DFPT permittivity and Born charges with their ground state, stopped by an error (8 atoms, 32 k-points): 14 s on 16 vCPUs (AMD EPYC).", "Our DFT code, HSE06 DFPT permittivity and Born charges with their ground state (8 atoms, 32 k-points): 26 min on 16 vCPUs (Intel Xeon 6975P-C).", "Our DFT code, r²SCAN DFPT Γ-point phonons with their ground state (8 atoms, 32 k-points): 63 min on 4 vCPUs (Intel Xeon 6975P-C).", "pydefect, finite-size charge corrections, 10 runs: 2 to 3 s each on 4 vCPUs, summing to 27 s.", "Its runs, timed or not, include those on the perfect crystal, and the semilocal search for the defect's structures."]}}